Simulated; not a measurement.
{"material": "amorphous AlBO₃ on InGaP₂", "family": "amorphous insulators on silicon, germanium and other cubic channels", "design": {"channel": "InGaP2", "host": "B", "guest": "Al", "share": 0.5, "nitrogen": 0}, "what": "one periodic stack of amorphous AlBO₃ and InGaP₂(001), with two interfaces", "formula": "Al32Ga24In24B32O108P40", "method": "A stack is periodic, with two abrupt interfaces on InGaP₂(001), and has no native oxide, interlayer, hydrogen or fixed charge. Both of the channel's faces end in Ga and In. The insulator has just enough extra anions to take the electrons of the faces' cut bonds. The channel is an unstrained, ordered cell of eight atoms, and not a random alloy. The insulator was melted and quenched between the faces by the learned potential PET-MAD, with every mass set to 25 u, under restraints that keep the channel whole, its back bonds free of anions, the anions apart and the film unpolarised. Then r²SCAN relaxed it for up to about eight steps at one k-point, with the channel's inner planes held, and lined up the two sides by the potentials at their atoms. The insulator's edges are medians over 6 cells of the glass alone, which PET-MAD quenched and r²SCAN relaxed. They are from PBE0 with 1/ε∞ of exact exchange, in one snapshot of PET-MAD's zero-point and 300 K vibrations. The channel's edges are HSE06's at r²SCAN's lattice, with the valence edge raised as spin–orbit coupling raises r²SCAN's. The code is our DFT code, but for the channel's lattice and spin–orbit shift and the glass's ε∞, which are VASP's.", "check_against_measurements": {"summary": "This method failed its check, against internal photoemission from one group on 12 channels and photoemission from seven groups on silicon. Between channels, a change in the insulator's conduction edge over the channel's valence edge was 0.68 eV off (root mean square), where 0.5 was allowed and predicting no change gives 0.70. A change of insulator was 0.69 eV off for electrons, against 0.64, and 0.87 for holes, against 0.92. Without silica, both were about twice as far off as predicting no change. Against internal photoemission, the conduction edges of insulators other than silica lay 0.5 eV too low on silicon, on average, and 0.5 eV too high on germanium. Barriers for holes were 0.7 eV too high on average, and Al₂O₃'s and HfO₂'s on silicon 0.9 to 2.3 eV too high. Nine of the alloy channels weren't compared, SiGe among them. The channel's gap, which the barrier for electrons subtracts, is unchecked, as are the density, the permittivity and the bonds.", "properties": {}}, "caveats": ["The potential feels no long-range field, and it sets where the ions near the interface end up, and so the interface's dipole. Melting eight pairs again in r²SCAN moved their mean barriers by up to 0.7 eV, and the standard errors leave that out.", "A stack has a gap if r²SCAN gives it over 0.3 eV at its one k-point. The others are averaged in, and the mean is unsound if they are the majority.", "By our own rule, a cell is partly crystallised if its cations' strongest Bragg peak is over half a perfect crystal's. Glassy ones have 0.15 to 0.4 of it, and some lie between.", "The hybrid's gaps of these glasses can miss those of real films by about 2 eV either way. Silica's is 9.9 eV against a measured 8.9 (Afanas'ev and Stesmans, 2000)."], "this_stack": {"electron_barrier_ev": 3.352, "hole_barrier_ev": 3.386, "r2scan_gap_at_one_k_point_ev": 2.073}, "mean_of_all_stacks": {"electron_barrier_ev": 3.414, "hole_barrier_ev": 3.325, "percent_with_a_gap": 100.0}, "partly_crystallised": false, "strongest_bragg_peak_of_the_cations": 0.14, "mean_atom_of_the_channel_faces": {"bonds_to_insulator_anions": 2.312, "bonds_to_insulator_cations": 0.25, "bonds_along_the_face": 0.0, "share_with_under_four_bonds": 0.0}, "largest_force_left_ev_angstrom": 0.093, "quench_ps": 14.1, "structure_from_learned_potential": {"lattice_angstrom": [[11.355, 0.0, 0.0], [0.0, 11.355, 0.0], [0.0, 0.0, 31.907]], "sites_fractional": [["Ga", 0.003, 0.9879, 0.449], ["In", 0.2045, 0.2214, 0.4564], ["Ga", 0.0117, 0.5053, 0.4287], ["In", 0.255, 0.7437, 0.4344], ["Ga", 0.4748, 0.9626, 0.4429], ["In", 0.7968, 0.2984, 0.4472], ["Ga", 0.5325, 0.5328, 0.4433], ["In", 0.7775, 0.7593, 0.4515], ["P", 0.124, 0.3584, 0.3985], ["P", 0.3802, 0.1287, 0.4089], ["P", 0.1113, 0.8749, 0.3985], ["P", 0.3994, 0.6236, 0.3961], ["P", 0.6255, 0.3788, 0.4041], ["P", 0.8884, 0.1281, 0.4055], ["P", 0.6224, 0.8691, 0.4027], ["P", 0.8853, 0.637, 0.3962], ["Ga", 0.9989, 0.2442, 0.3557], ["In", 0.2533, 0.0061, 0.358], ["Ga", 0.0024, 0.7543, 0.3535], ["In", 0.2542, 0.4977, 0.3559], ["Ga", 0.5001, 0.2485, 0.36], ["In", 0.7496, 0.0052, 0.3586], ["Ga", 0.5077, 0.7547, 0.3548], ["In", 0.7501, 0.5027, 0.3553], ["P", 0.1144, 0.125, 0.3114], ["P", 0.3856, 0.375, 0.3114], ["P", 0.1144, 0.625, 0.3114], ["P", 0.3856, 0.875, 0.3114], ["P", 0.6144, 0.125, 0.3114], ["P", 0.8856, 0.375, 0.3114], ["P", 0.6144, 0.625, 0.3114], ["P", 0.8856, 0.875, 0.3114], ["Ga", 0.0, 0.0, 0.2669], ["In", 0.25, 0.25, 0.2669], ["Ga", 0.0, 0.5, 0.2669], ["In", 0.25, 0.75, 0.2669], ["Ga", 0.5, 0.0, 0.2669], ["In", 0.75, 0.25, 0.2669], ["Ga", 0.5, 0.5, 0.2669], ["In", 0.75, 0.75, 0.2669], ["P", 0.1144, 0.375, 0.2224], ["P", 0.3856, 0.125, 0.2224], ["P", 0.1144, 0.875, 0.2224], ["P", 0.3856, 0.625, 0.2224], ["P", 0.6144, 0.375, 0.2224], ["P", 0.8856, 0.125, 0.2224], ["P", 0.6144, 0.875, 0.2224], ["P", 0.8856, 0.625, 0.2224], ["Ga", 0.0, 0.25, 0.1779], ["In", 0.25, 0.0, 0.1779], ["Ga", 0.0, 0.75, 0.1779], ["In", 0.25, 0.5, 0.1779], ["Ga", 0.5, 0.25, 0.1779], ["In", 0.75, 0.0, 0.1779], ["Ga", 0.5, 0.75, 0.1779], ["In", 0.75, 0.5, 0.1779], ["P", 0.1144, 0.125, 0.1334], ["P", 0.3856, 0.375, 0.1334], ["P", 0.1144, 0.625, 0.1334], ["P", 0.3856, 0.875, 0.1334], ["P", 0.6144, 0.125, 0.1334], ["P", 0.8856, 0.375, 0.1334], ["P", 0.6144, 0.625, 0.1334], ["P", 0.8856, 0.875, 0.1334], ["Ga", 0.0002, 0.0008, 0.0905], ["In", 0.2503, 0.2506, 0.0892], ["Ga", 0.9957, 0.507, 0.0864], ["In", 0.2457, 0.7532, 0.0876], ["Ga", 0.4947, 0.0041, 0.09], ["In", 0.7446, 0.2591, 0.0875], ["Ga", 0.5057, 0.4951, 0.0898], ["In", 0.7518, 0.7457, 0.0891], ["P", 0.122, 0.3808, 0.0427], ["P", 0.3843, 0.1269, 0.0435], ["P", 0.1086, 0.8821, 0.0427], ["P", 0.386, 0.6203, 0.046], ["P", 0.6252, 0.3948, 0.0419], ["P", 0.8906, 0.1284, 0.0472], ["P", 0.6119, 0.8801, 0.0478], ["P", 0.8719, 0.6213, 0.0395], ["Ga", 0.0108, 0.2451, 0.0033], ["In", 0.2375, 0.0156, 0.9995], ["Ga", 0.9676, 0.776, 0.0025], ["In", 0.2846, 0.4734, 0.9993], ["Ga", 0.5103, 0.2603, 0.0049], ["In", 0.754, 0.0023, 0.0065], ["Ga", 0.5334, 0.7205, 0.0114], ["In", 0.7438, 0.5259, 0.9762], ["O", 0.4908, 0.1037, 0.9323], ["O", 0.1645, 0.9839, 0.6861], ["Al", 0.0512, 0.4898, 0.6254], ["Al", 0.7118, 0.8129, 0.8386], ["O", 0.6519, 0.681, 0.8204], ["B", 0.0969, 0.9012, 0.8357], ["O", 0.0616, 0.5881, 0.5229], ["B", 0.8335, 0.3036, 0.9429], ["O", 0.2378, 0.6837, 0.8846], ["O", 0.9221, 0.421, 0.6542], ["O", 0.1388, 0.0719, 0.5666], ["O", 0.6197, 0.986, 0.5803], ["B", 0.8562, 0.1021, 0.6497], ["Al", 0.4151, 0.4234, 0.9201], ["O", 0.7642, 0.5087, 0.6941], ["O", 0.0316, 0.1389, 0.9032], ["O", 0.1077, 0.0795, 0.4762], ["O", 0.1836, 0.1254, 0.7587], ["Al", 0.5682, 0.8317, 0.7126], ["Al", 0.2216, 0.2855, 0.8719], ["O", 0.4077, 0.3524, 0.9706], ["B", 0.4264, 0.8967, 0.7827], ["B", 0.9767, 0.6642, 0.9309], ["B", 0.6549, 0.2471, 0.5327], ["O", 0.5456, 0.4843, 0.9061], ["O", 0.2278, 0.8909, 0.5473], ["O", 0.2446, 0.6897, 0.5021], ["B", 0.2848, 0.6457, 0.9233], ["O", 0.4503, 0.8508, 0.7457], ["O", 0.6298, 0.6431, 0.4681], ["O", 0.8775, 0.4148, 0.5531], ["B", 0.7548, 0.7247, 0.607], ["O", 0.0021, 0.634, 0.6197], ["Al", 0.9226, 0.5211, 0.5171], ["O", 0.5996, 0.9066, 0.8549], ["Al", 0.8435, 0.5006, 0.7454], ["O", 0.5105, 0.2099, 0.6471], ["Al", 0.8115, 0.9902, 0.7285], ["O", 0.1673, 0.9027, 0.8692], ["B", 0.0073, 0.647, 0.7327], ["Al", 0.2755, 0.3925, 0.6826], ["O", 0.7445, 0.5268, 0.7863], ["O", 0.5439, 0.5688, 0.5418], ["B", 0.7455, 0.5791, 0.8305], ["O", 0.3642, 0.3466, 0.8754], ["O", 0.1335, 0.4413, 0.6719], ["O", 0.8226, 0.6368, 0.513], ["O", 0.7623, 0.275, 0.5127], ["O", 0.3321, 0.4409, 0.7301], ["O", 0.6619, 0.7054, 0.5802], ["B", 0.3964, 0.7802, 0.6461], ["O", 0.4503, 0.2157, 0.7926], ["Al", 0.6442, 0.2334, 0.6272], ["O", 0.3016, 0.5292, 0.9347], ["B", 0.4502, 0.4992, 0.5254], ["O", 0.9951, 0.7162, 0.8912], ["O", 0.6329, 0.6893, 0.7259], ["O", 0.383, 0.7108, 0.6122], ["O", 0.5604, 0.2118, 0.5089], ["O", 0.2964, 0.8365, 0.6628], ["O", 0.087, 0.7199, 0.716], ["O", 0.3751, 0.442, 0.6444], ["Al", 0.6111, 0.612, 0.7729], ["O", 0.8501, 0.6407, 0.8436], ["O", 0.3134, 0.7382, 0.9472], ["O", 0.9948, 0.8351, 0.6436], ["O", 0.9335, 0.211, 0.551], ["B", 0.1239, 0.1486, 0.9286], ["Al", 0.366, 0.1833, 0.6385], ["B", 0.4384, 0.4882, 0.7352], ["B", 0.8599, 0.6861, 0.8838], ["O", 0.7436, 0.0964, 0.6272], ["O", 0.865, 0.6172, 0.9256], ["O", 0.2745, 0.9714, 0.9397], ["O", 0.4735, 0.7952, 0.5426], ["B", 0.7266, 0.0263, 0.5896], ["Al", 0.5089, 0.6555, 0.5881], ["O", 0.5518, 0.0078, 0.4955], ["O", 0.3654, 0.4769, 0.5535], ["O", 0.4084, 0.9054, 0.8863], ["Al", 0.7995, 0.9177, 0.9207], ["O", 0.823, 0.0035, 0.5653], ["O", 0.3872, 0.0934, 0.5267], ["O", 0.9178, 0.4326, 0.4692], ["O", 0.0459, 0.6798, 0.9639], ["Al", 0.0571, 0.8584, 0.6926], ["Al", 0.9483, 0.8228, 0.78], ["O", 0.3931, 0.0126, 0.7871], ["O", 0.6005, 0.3322, 0.8574], ["O", 0.8458, 0.1106, 0.693], ["O", 0.7096, 0.507, 0.8627], ["B", 0.9618, 0.7437, 0.6197], ["O", 0.3635, 0.8672, 0.4685], ["B", 0.907, 0.138, 0.8936], ["Al", 0.9729, 0.0782, 0.574], ["Al", 0.3679, 0.0589, 0.9039], ["B", 0.4953, 0.11, 0.5119], ["B", 0.0584, 0.4408, 0.851], ["O", 0.4351, 0.8277, 0.8185], ["O", 0.6307, 0.6649, 0.9745], ["B", 0.1427, 0.6228, 0.4957], ["O", 0.5113, 0.5061, 0.698], ["O", 0.7842, 0.7893, 0.8892], ["O", 0.3063, 0.2446, 0.5917], ["Al", 0.1686, 0.1402, 0.705], ["O", 0.3274, 0.0342, 0.6407], ["O", 0.962, 0.3775, 0.8359], ["O", 0.7283, 0.3405, 0.6511], ["B", 0.1321, 0.953, 0.5534], ["O", 0.9038, 0.8846, 0.48], ["Al", 0.8824, 0.0318, 0.8232], ["B", 0.5936, 0.0825, 0.9506], ["O", 0.7376, 0.3737, 0.943], ["O", 0.4498, 0.4634, 0.4852], ["Al", 0.6486, 0.6125, 0.677], ["B", 0.4834, 0.8804, 0.8532], ["O", 0.8772, 0.349, 0.7356], ["O", 0.7481, 0.7019, 0.6476], ["O", 0.832, 0.1995, 0.9205], ["O", 0.5054, 0.7887, 0.6646], ["Al", 0.2537, 0.3776, 0.564], ["O", 0.8711, 0.8818, 0.9699], ["O", 0.8984, 0.1799, 0.8463], ["B", 0.473, 0.4952, 0.6562], ["B", 0.8659, 0.3018, 0.5422], ["O", 0.8401, 0.0905, 0.7711], ["Al", 0.8666, 0.8654, 0.5363], ["O", 0.13, 0.5979, 0.4528], ["Al", 0.9161, 0.2001, 0.7392], ["B", 0.8028, 0.4202, 0.6649], ["O", 0.1284, 0.4267, 0.5864], ["O", 0.2265, 0.2789, 0.5183], ["O", 0.2351, 0.1732, 0.911], ["O", 0.121, 0.3943, 0.8834], ["O", 0.9558, 0.0951, 0.6289], ["Al", 0.2627, 0.155, 0.5497], ["O", 0.6758, 0.9916, 0.9435], ["O", 0.8634, 0.0162, 0.8839], ["O", 0.9963, 0.525, 0.7296], ["Al", 0.6704, 0.6594, 0.5226], ["O", 0.0163, 0.2255, 0.7878], ["O", 0.6231, 0.1489, 0.9858], ["O", 0.9144, 0.6848, 0.7577], ["Al", 0.4703, 0.2734, 0.8428], ["O", 0.8611, 0.77, 0.5892], ["O", 0.0757, 0.7893, 0.8154], ["O", 0.8245, 0.8836, 0.809], ["O", 0.7113, 0.826, 0.5171], ["O", 0.0137, 0.9238, 0.553], ["Al", 0.3317, 0.8116, 0.5203], ["O", 0.9283, 0.3349, 0.9678], ["O", 0.6537, 0.2548, 0.5738], ["O", 0.195, 0.2212, 0.8247], ["Al", 0.0106, 0.3864, 0.7003], ["Al", 0.1081, 0.678, 0.8532], ["O", 0.6821, 0.9276, 0.7183], ["O", 0.0302, 0.985, 0.8172], ["B", 0.4138, 0.112, 0.8085], ["B", 0.139, 0.1867, 0.7902], ["O", 0.4872, 0.5255, 0.7713], ["O", 0.9505, 0.9093, 0.7317], ["O", 0.2713, 0.2346, 0.6801], ["Al", 0.2726, 0.8436, 0.9059], ["O", 0.0419, 0.2314, 0.7057], ["B", 0.2687, 0.9522, 0.6616], ["O", 0.116, 0.1459, 0.9727], ["O", 0.0838, 0.5435, 0.8325], ["B", 0.9597, 0.2647, 0.8249], ["Al", 0.5848, 0.9007, 0.5361], ["O", 0.5551, 0.5563, 0.6322], ["B", 0.6184, 0.4392, 0.8756], ["O", 0.4106, 0.1216, 0.8538]]}, "structure_after_r2scan": {"lattice_angstrom": [[11.355, 0.0, 0.0], [0.0, 11.355, 0.0], [0.0, 0.0, 31.907]], "sites_fractional": [["Ga", 0.999, 0.9858, 0.4498], ["In", 0.2038, 0.2183, 0.4567], ["Ga", 0.0085, 0.503, 0.4289], ["In", 0.2511, 0.7417, 0.4336], ["Ga", 0.4708, 0.9629, 0.4433], ["In", 0.7938, 0.2972, 0.4477], ["Ga", 0.5278, 0.5332, 0.4438], ["In", 0.7729, 0.7567, 0.4522], ["P", 0.1218, 0.3564, 0.3988], ["P", 0.3789, 0.129, 0.4091], ["P", 0.1071, 0.8734, 0.3986], ["P", 0.3976, 0.6236, 0.3957], ["P", 0.622, 0.3776, 0.4051], ["P", 0.886, 0.1278, 0.4059], ["P", 0.6196, 0.8685, 0.4033], ["P", 0.8828, 0.6361, 0.3966], ["Ga", 0.9973, 0.243, 0.3558], ["In", 0.2516, 0.0046, 0.3585], ["Ga", 0.0004, 0.7523, 0.3533], ["In", 0.252, 0.4959, 0.3563], ["Ga", 0.4993, 0.248, 0.3599], ["In", 0.7482, 0.0038, 0.359], ["Ga", 0.507, 0.7543, 0.3547], ["In", 0.7479, 0.5003, 0.3559], ["P", 0.1144, 0.125, 0.3114], ["P", 0.3856, 0.375, 0.3114], ["P", 0.1144, 0.625, 0.3114], ["P", 0.3856, 0.875, 0.3114], ["P", 0.6144, 0.125, 0.3114], ["P", 0.8856, 0.375, 0.3114], ["P", 0.6144, 0.625, 0.3114], ["P", 0.8856, 0.875, 0.3114], ["Ga", 0.0, 0.0, 0.2669], ["In", 0.25, 0.25, 0.2669], ["Ga", 0.0, 0.5, 0.2669], ["In", 0.25, 0.75, 0.2669], ["Ga", 0.5, 0.0, 0.2669], ["In", 0.75, 0.25, 0.2669], ["Ga", 0.5, 0.5, 0.2669], ["In", 0.75, 0.75, 0.2669], ["P", 0.1144, 0.375, 0.2224], ["P", 0.3856, 0.125, 0.2224], ["P", 0.1144, 0.875, 0.2224], ["P", 0.3856, 0.625, 0.2224], ["P", 0.6144, 0.375, 0.2224], ["P", 0.8856, 0.125, 0.2224], ["P", 0.6144, 0.875, 0.2224], ["P", 0.8856, 0.625, 0.2224], ["Ga", 0.0, 0.25, 0.1779], ["In", 0.25, 0.0, 0.1779], ["Ga", 0.0, 0.75, 0.1779], ["In", 0.25, 0.5, 0.1779], ["Ga", 0.5, 0.25, 0.1779], ["In", 0.75, 0.0, 0.1779], ["Ga", 0.5, 0.75, 0.1779], ["In", 0.75, 0.5, 0.1779], ["P", 0.1144, 0.125, 0.1334], ["P", 0.3856, 0.375, 0.1334], ["P", 0.1144, 0.625, 0.1334], ["P", 0.3856, 0.875, 0.1334], ["P", 0.6144, 0.125, 0.1334], ["P", 0.8856, 0.375, 0.1334], ["P", 0.6144, 0.625, 0.1334], ["P", 0.8856, 0.875, 0.1334], ["Ga", 0.0003, 0.0007, 0.0905], ["In", 0.2503, 0.2494, 0.0901], ["Ga", 0.993, 0.5086, 0.0867], ["In", 0.2471, 0.7511, 0.0878], ["Ga", 0.4984, 0.9991, 0.0894], ["In", 0.7459, 0.2583, 0.0875], ["Ga", 0.5068, 0.4965, 0.0894], ["In", 0.7436, 0.7487, 0.0866], ["P", 0.1164, 0.3758, 0.0443], ["P", 0.3851, 0.1242, 0.0448], ["P", 0.1098, 0.8813, 0.0427], ["P", 0.3853, 0.6173, 0.0455], ["P", 0.6276, 0.3958, 0.0413], ["P", 0.888, 0.1241, 0.0463], ["P", 0.5961, 0.8705, 0.0425], ["P", 0.8695, 0.6221, 0.0387], ["Ga", 0.0106, 0.2402, 0.0034], ["In", 0.2393, 0.015, 0.9997], ["Ga", 0.9663, 0.7778, 0.0029], ["In", 0.2849, 0.4596, 0.0041], ["Ga", 0.5129, 0.2543, 0.0077], ["In", 0.7469, 0.9965, 0.0075], ["Ga", 0.4997, 0.7192, 0.996], ["In", 0.7372, 0.5325, 0.975], ["O", 0.4908, 0.1071, 0.9325], ["O", 0.1641, 0.9704, 0.6877], ["Al", 0.049, 0.4797, 0.6268], ["Al", 0.7143, 0.8117, 0.8387], ["O", 0.6513, 0.6799, 0.8208], ["B", 0.099, 0.8938, 0.8331], ["O", 0.0579, 0.5845, 0.5218], ["B", 0.8412, 0.3071, 0.9426], ["O", 0.2454, 0.6846, 0.8973], ["O", 0.9218, 0.4098, 0.6563], ["O", 0.1329, 0.0661, 0.5669], ["O", 0.6146, 0.9835, 0.5808], ["B", 0.8533, 0.0925, 0.6516], ["Al", 0.4233, 0.4143, 0.9247], ["O", 0.7672, 0.4991, 0.6971], ["O", 0.0344, 0.1394, 0.9041], ["O", 0.1073, 0.0754, 0.4759], ["O", 0.1877, 0.117, 0.7595], ["Al", 0.5669, 0.8235, 0.7135], ["Al", 0.2327, 0.2828, 0.8716], ["O", 0.4067, 0.3409, 0.9736], ["B", 0.4301, 0.9071, 0.78], ["B", 0.9794, 0.6721, 0.931], ["B", 0.6537, 0.2426, 0.5352], ["O", 0.5543, 0.4772, 0.9122], ["O", 0.2236, 0.8868, 0.5466], ["O", 0.2412, 0.6877, 0.5014], ["B", 0.3121, 0.6422, 0.9305], ["O", 0.4453, 0.8499, 0.7443], ["O", 0.6245, 0.643, 0.469], ["O", 0.877, 0.4082, 0.5535], ["B", 0.7517, 0.7139, 0.6087], ["O", 0.9967, 0.6226, 0.6211], ["Al", 0.9188, 0.5167, 0.5179], ["O", 0.6024, 0.9091, 0.8508], ["Al", 0.8479, 0.4945, 0.7485], ["O", 0.5075, 0.1991, 0.6471], ["Al", 0.8111, 0.9821, 0.7313], ["O", 0.1799, 0.8606, 0.8634], ["B", 0.0099, 0.6316, 0.733], ["Al", 0.2753, 0.3815, 0.685], ["O", 0.7444, 0.52, 0.789], ["O", 0.5423, 0.5594, 0.5424], ["B", 0.7465, 0.5774, 0.8325], ["O", 0.376, 0.3401, 0.8788], ["O", 0.1342, 0.4299, 0.6725], ["O", 0.8169, 0.6306, 0.5138], ["O", 0.7578, 0.2718, 0.5133], ["O", 0.3307, 0.429, 0.7329], ["O", 0.6583, 0.693, 0.5821], ["B", 0.399, 0.7698, 0.646], ["O", 0.4686, 0.2275, 0.7954], ["Al", 0.6434, 0.2245, 0.6296], ["O", 0.319, 0.5263, 0.9407], ["B", 0.4462, 0.4929, 0.5258], ["O", 0.9955, 0.7269, 0.8915], ["O", 0.6281, 0.6798, 0.7278], ["O", 0.3884, 0.6978, 0.6124], ["O", 0.5548, 0.2105, 0.5132], ["O", 0.2968, 0.8251, 0.6616], ["O", 0.0865, 0.7089, 0.7175], ["O", 0.3768, 0.4306, 0.6475], ["Al", 0.61, 0.6026, 0.7752], ["O", 0.8507, 0.6433, 0.8436], ["O", 0.3679, 0.7344, 0.9503], ["O", 0.9922, 0.8238, 0.6453], ["O", 0.9279, 0.2022, 0.5508], ["B", 0.1279, 0.1476, 0.9287], ["Al", 0.363, 0.1731, 0.6389], ["B", 0.4377, 0.4751, 0.7388], ["B", 0.8634, 0.6905, 0.8841], ["O", 0.74, 0.0859, 0.6297], ["O", 0.8693, 0.6222, 0.9252], ["O", 0.2739, 0.9639, 0.9388], ["O", 0.4703, 0.7951, 0.5393], ["B", 0.7222, 0.0194, 0.5913], ["Al", 0.5121, 0.6302, 0.592], ["O", 0.5503, 0.0082, 0.4956], ["O", 0.3653, 0.4667, 0.555], ["O", 0.4182, 0.9055, 0.8871], ["Al", 0.8008, 0.921, 0.921], ["O", 0.8191, 0.9957, 0.5674], ["O", 0.381, 0.0892, 0.5255], ["O", 0.9138, 0.4308, 0.4692], ["O", 0.0499, 0.6878, 0.9635], ["Al", 0.0545, 0.8472, 0.6942], ["Al", 0.9358, 0.8009, 0.7789], ["O", 0.4195, 0.0278, 0.7808], ["O", 0.6148, 0.3245, 0.8645], ["O", 0.8446, 0.1001, 0.6949], ["O", 0.7102, 0.5099, 0.8656], ["B", 0.9575, 0.7329, 0.6214], ["O", 0.3563, 0.868, 0.467], ["B", 0.91, 0.1414, 0.894], ["Al", 0.9679, 0.0719, 0.5753], ["Al", 0.3714, 0.0579, 0.9038], ["B", 0.4913, 0.1078, 0.513], ["B", 0.0753, 0.4488, 0.8538], ["O", 0.4257, 0.8455, 0.8175], ["O", 0.6283, 0.6724, 0.9704], ["B", 0.1399, 0.6204, 0.495], ["O", 0.5134, 0.4892, 0.7021], ["O", 0.7852, 0.7929, 0.8891], ["O", 0.3019, 0.2357, 0.5924], ["Al", 0.1697, 0.1284, 0.7059], ["O", 0.3213, 0.0249, 0.6407], ["O", 0.9841, 0.3831, 0.8349], ["O", 0.7273, 0.3289, 0.655], ["B", 0.1274, 0.9471, 0.5539], ["O", 0.8989, 0.8821, 0.4809], ["Al", 0.8933, 0.0305, 0.8249], ["B", 0.5951, 0.0843, 0.9502], ["O", 0.7488, 0.3814, 0.9414], ["O", 0.4407, 0.4642, 0.4849], ["Al", 0.652, 0.6003, 0.6801], ["B", 0.486, 0.8873, 0.8514], ["O", 0.8784, 0.3406, 0.7373], ["O", 0.7464, 0.6904, 0.6494], ["O", 0.8345, 0.2022, 0.9205], ["O", 0.5066, 0.7811, 0.6651], ["Al", 0.2508, 0.3699, 0.565], ["O", 0.8704, 0.884, 0.9699], ["O", 0.9071, 0.186, 0.8466], ["B", 0.4759, 0.4788, 0.6605], ["B", 0.8621, 0.2954, 0.5428], ["O", 0.8482, 0.0833, 0.7728], ["Al", 0.8624, 0.8602, 0.5375], ["O", 0.1272, 0.5969, 0.452], ["Al", 0.9186, 0.1925, 0.7408], ["B", 0.803, 0.4086, 0.6683], ["O", 0.1259, 0.421, 0.587], ["O", 0.222, 0.274, 0.5191], ["O", 0.2396, 0.1656, 0.9094], ["O", 0.1374, 0.3938, 0.8845], ["O", 0.9522, 0.0876, 0.6302], ["Al", 0.2573, 0.1485, 0.5498], ["O", 0.6746, 0.9931, 0.9418], ["O", 0.8653, 0.0198, 0.8837], ["O", 0.0059, 0.5099, 0.7327], ["Al", 0.665, 0.6569, 0.5237], ["O", 0.025, 0.2239, 0.7883], ["O", 0.6257, 0.1481, 0.9857], ["O", 0.9063, 0.6648, 0.7548], ["Al", 0.4856, 0.269, 0.8476], ["O", 0.8572, 0.7601, 0.591], ["O", 0.0638, 0.7885, 0.8121], ["O", 0.8298, 0.8805, 0.8094], ["O", 0.708, 0.8221, 0.5193], ["O", 0.0092, 0.9169, 0.5538], ["Al", 0.3286, 0.8102, 0.5191], ["O", 0.9374, 0.3342, 0.9668], ["O", 0.6607, 0.2481, 0.5764], ["O", 0.2067, 0.2228, 0.8237], ["Al", 0.0127, 0.375, 0.7018], ["Al", 0.122, 0.6989, 0.8578], ["O", 0.6825, 0.9167, 0.7214], ["O", 0.0455, 0.9943, 0.8247], ["B", 0.4312, 0.1196, 0.807], ["B", 0.1467, 0.1837, 0.7906], ["O", 0.4852, 0.5167, 0.7746], ["O", 0.9464, 0.8947, 0.733], ["O", 0.2714, 0.2242, 0.6813], ["Al", 0.2896, 0.8375, 0.9074], ["O", 0.0425, 0.2194, 0.7064], ["B", 0.267, 0.9404, 0.6619], ["O", 0.1236, 0.1469, 0.9725], ["O", 0.0973, 0.5585, 0.8402], ["B", 0.9726, 0.2687, 0.8256], ["Al", 0.5804, 0.8991, 0.5362], ["O", 0.5591, 0.5386, 0.6361], ["B", 0.6295, 0.4339, 0.8817], ["O", 0.4204, 0.1164, 0.8526]]}, "definitions": "The barrier for holes is the channel's valence edge less the insulator's, and that for electrons is the insulator's conduction edge less the channel's. By our own rule, the glass's valence edge passes over one filled level for every 20 anions, which in oxides usually puts it 0.2 to 0.7 eV under the highest, and with nitrogen can put it further. Its conduction edge passes over up to as many empty levels that are spread over fewer than ten atoms.", "run_times": ["r²SCAN and HSE06 on the channel's crystal in our DFT code (8 atoms): 85 s on 16 vCPUs (Intel Xeon).", "melt, quench and vibrations of the glass with PET-MAD, 6 runs (130 atoms): 977 to 2,703 s each on 4 vCPUs (AMD EPYC, Intel Xeon).", "r²SCAN relaxation of the glass in our DFT code, 6 runs (130 atoms): 220 to 573 s each on 16 vCPUs (AMD EPYC, Intel Xeon).", "levels of the glass in our DFT code, once with HSE06 and twice with dielectric-dependent PBE0, 6 runs (130 atoms): 246 to 554 s each on 16 vCPUs (AMD EPYC, Intel Xeon).", "melt and quench of the insulator on the channel with PET-MAD, 10 runs (260 atoms): 550 to 1,714 s each on 16 vCPUs (AMD EPYC, Intel Xeon).", "r²SCAN relaxation of the stack in our DFT code, 10 runs (260 atoms): 220 to 495 s each on 16 vCPUs (AMD EPYC, Intel Xeon)."]}